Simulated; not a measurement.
{"formula": "CeRuB2", "space_group": "Pnma", "property": "surface energy and work function", "of": {"face": "(1 0 1)", "termination": "Ru, with 2 Ce at 0.13 Å beneath it as cut"}, "method": {"name": "r²SCAN on a slab", "program": "dft", "known_error": "In our r²SCAN tests, work functions were 0.2 eV too low on average and up to 0.7 (37 faces of 16 crystals), and five elements' mean surface energies within 21% of measurement; compounds' are untested."}, "notes": ["The slab has no spin, so any moment that Ce would take up at the face is left out.", "The surface stress is rough: in our test on one face of a metal, it went from 0.8 to 1.9 N/m with the mesh and the thickness.", "The cut breaks 21.3 Ce–Ru (2.83 to 3.26 Å), 17.0 Ce–B (2.71 to 2.97 Å), 12.8 Ce–Ce (3.20 to 3.35 Å), 8.5 Ru–B (2.27 Å) and 4.3 Ru–Ru (3.08 Å) bonds per nm², for the two new faces together.", "The slab is bare and stoichiometric. A learned potential (PET-OMat) chose its cut and starting positions, from which r²SCAN relaxed it. A reconstruction may have been missed, and no other thickness was tried.", "The remaining notes are on the crystal's structure and ground state.", "r²SCAN leaves the 4f electron of trivalent Ce at the Fermi level, which can make an insulator a metal. A partly filled 4f shell has several states in r²SCAN, and a calculation can end in one that is up to 0.1 eV per atom above the lowest."], "caution": "Some of these results are doubtful; see the notes after them.", "structure": {"cell": {"a": 5.903, "b": 5.377, "c": 6.452}, "sites": [["Ce", "4c", 0.002, 0.25, 0.1548], ["Ru", "4c", 0.3077, 0.25, 0.8169], ["B", "8d", 0.1222, 0.0897, 0.5388]], "relaxed_in": "r²SCAN", "starting_structure": "a calculated one from the Materials Project", "slab": {"atoms": 48, "thickness_A": 13.1, "surface_cell": {"a": 5.38, "b": 8.74, "gamma": 90.0}}}, "values": {"surface_energy_J_per_m2": 1.79, "work_function_eV": 2.53, "tensile_surface_stress_averaged_over_directions_N_per_m": 2.6, "outer_atoms_move_out_from_slab_middle_A": {"Ru": -0.26}}, "ground_state": {"method": "r²SCAN", "program": "dft", "energy_above_hull_meV_per_atom": 0, "magnetic_order": "none"}, "notes_on_the_results": {"notes": ["Those differ slightly, which adds to the error of any difference between the runs, and can by itself fail a check."]}, "run_times": {"this_property": ["The learned potential PET-OMat, first guess at the structure, which DFT may not use (16 atoms): 11 s on 4 vCPUs (AMD EPYC).", "The learned potential PET-OMat, screening and relaxations of candidate slabs, 3 runs (at most 112 atoms): from 64 s (1 face) to 3.8 min (13 faces) on 16 vCPUs, summing to 6.1 min.", "r²SCAN relaxation in a fixed cell (48 atoms, 35 k-points, cell with vacuum, 10 steps): 13 min on 16 vCPUs (AMD EPYC).", "r²SCAN single point (48 atoms, 77 k-points, cell with vacuum): 24 s on one H100 GPU.", "r²SCAN single point (16 atoms, 1,155 k-points): 4.5 min on 4 vCPUs (AMD EPYC 9R45).", "r²SCAN relaxation in a fixed cell, 2 runs (32 atoms, cell with vacuum): 54 s (42 k-points, 6 steps) and 1.7 min (49 k-points, 10 steps) on 16 vCPUs (Intel Xeon).", "r²SCAN single point, 4 runs: from 22 s (16 atoms, 1,210 k-points) to 82 s (32 atoms, 110 k-points, cell with vacuum) on 16 vCPUs (Intel Xeon), summing to 3.0 min.", "Together these used 6.8 vCPU-hours and 24 s of an H100.", "These runs were for 3 cuts of its faces together."]}}